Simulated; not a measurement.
{"formula": "CaLaBiFeO6", "space_group": "Pc", "property": "phonon spectrum", "method": {"name": "harmonic phonons by finite displacements in r²SCAN+U", "program": "The DFT code for the forces and phonopy 4.13 for the interpolation, with our own scripts for the force constants and sums", "known_error": "In our tests on crystals that r²SCAN makes magnetic metals, the highest optical frequency at Γ, without any longitudinal shift, was typically 4% from the measured one and at worst 19% (12 crystals), but it gave a stable ferromagnet (hcp Co) a large imaginary mode in two programs."}, "notes": ["The force constants are from frozen waves at 8 distinct wavevectors, on a superlattice that is at least 11 Å across.", "The electrons are smeared by 0.15 eV, which weakens any anomaly that comes from the Fermi surface.", "The sums over the modes are given whether or not the crystal survives to each temperature, and leave out anharmonicity, thermal expansion, the electrons' part and the spins' part.", "The k-points can move a metal's low modes far: in our tests a denser mesh raised one by half in one metal, and made a large imaginary one real in another.", "An instability that the Fermi surface causes between the calculated wavevectors could be missed, as could a weak one to a uniform strain.", "The Debye temperature is that of a Debye spectrum with the same mean frequency, and can lie far from the usual one, which rests on the sound waves.", "The dispersion's lines are in the reciprocal axes of the conventional cell, and run from Γ up to the wave that doubles the primitive cell. A point with * is interpolated, which is least sure for the lowest branches, and can make a real mode imaginary.", "Wavevectors q are in the reciprocal axes of the conventional cell.", "The vibrations are calculated without spin–orbit coupling, which can shift them with such heavy atoms.", "The remaining notes are on the crystal's structure and ground state.", "r²SCAN+U can choose the wrong magnetic order, or give one to a crystal that really has none."], "caution": "Some of these results are doubtful; see the notes after them.", "structure": {"cell": {"a": 5.639, "b": 5.856, "c": 9.847, "beta": 124.48}, "sites": [["Ca", "2a", 0, 0.1933, 0], ["La", "2a", 0.4695, 0.3031, 0.501], ["Bi", "2a", 0.732, 0.2469, 0.2497], ["Fe", "2a", 0.2333, 0.2488, 0.752], ["O", "2a", -0.0012, 0.4386, 0.8063], ["O", "2a", 0.1057, 0.0339, 0.3119], ["O", "2a", 0.3577, 0.4593, 0.1926], ["O", "2a", 0.4675, 0.0604, 0.6976], ["O", "2a", 0.5825, 0.2893, 0.9878], ["O", "2a", 0.8933, 0.2045, 0.5146]], "relaxed_in": "r²SCAN+U (U = 2.5 eV on Fe)", "starting_structure": "a calculated one from the Alexandria database"}, "values": {"has_imaginary_modes": false, "highest_frequency_cm-1": 581, "optical_frequencies_at_gamma_cm-1": [72, 79, 91, 100, 113, 121, 123, 129, 134, 137, 148, 151, 153, 156, 181, 185, 189, 194, 194, 201, 222, 224, 233, 236, 239, 248, 253, 264, 269, 278, 282, 292, 295, 296, 302, 311, 333, 335, 336, 357, 365, 382, 385, 385, 394, 402, 406, 418, 419, 430, 434, 436, 444, 450, 477, 546, 577], "frequencies_at_zone_boundary_cm-1": {"q = (1/2, 0, 0)": [48, 58, 68, 69, 83, 83, 105, 112, 113, 121, 125, 133, 140, 146, 157, 159, 168, 175, 180, 192, 193, 196, 213, 214, 224, 228, 229, 237, 246, 248, 269, 274, 284, 287, 294, 308, 318, 325, 326, 328, 341, 342, 345, 346, 349, 358, 370, 378, 412, 427, 448, 450, 459, 469, 474, 478, 496, 497, 540, 543], "q = (0, 0, 1/2)": [51, 51, 59, 59, 93, 93, 107, 107, 120, 120, 130, 130, 136, 136, 156, 156, 175, 175, 184, 184, 189, 189, 209, 209, 223, 223, 244, 244, 253, 253, 270, 270, 279, 279, 290, 290, 310, 310, 317, 317, 347, 347, 358, 358, 380, 380, 384, 384, 405, 405, 420, 420, 438, 438, 444, 444, 467, 467, 558, 558], "q = (0, 1/2, 1/2)": [54, 54, 72, 72, 77, 77, 98, 98, 118, 118, 142, 142, 149, 149, 160, 160, 175, 175, 186, 186, 199, 199, 213, 213, 222, 222, 241, 241, 253, 253, 263, 263, 276, 276, 301, 301, 328, 328, 334, 334, 341, 341, 353, 353, 362, 362, 383, 383, 413, 413, 437, 437, 458, 458, 477, 477, 495, 495, 545, 545], "q = (1/2, 1/2, 1/2)": [58, 58, 62, 62, 95, 95, 98, 98, 115, 115, 123, 123, 134, 134, 146, 146, 184, 184, 189, 189, 196, 196, 202, 202, 214, 214, 231, 231, 263, 263, 275, 275, 279, 279, 310, 310, 319, 319, 324, 324, 329, 329, 344, 344, 365, 365, 390, 390, 413, 413, 418, 418, 424, 424, 448, 448, 489, 489, 581, 581], "q = (1/2, 1/2, 0)": [59, 68, 72, 75, 85, 91, 97, 101, 108, 111, 122, 136, 138, 140, 151, 157, 158, 170, 180, 187, 190, 195, 199, 204, 230, 232, 238, 245, 258, 262, 274, 274, 286, 290, 303, 307, 316, 318, 325, 328, 332, 338, 341, 348, 362, 371, 377, 392, 398, 402, 412, 417, 442, 450, 466, 469, 483, 493, 574, 575], "q = (0, 1/2, 0)": [60, 66, 66, 75, 85, 90, 97, 105, 109, 112, 130, 138, 139, 150, 156, 164, 170, 174, 177, 186, 192, 198, 206, 208, 229, 231, 239, 244, 250, 254, 263, 269, 284, 286, 288, 300, 302, 305, 340, 341, 346, 346, 353, 362, 376, 378, 391, 396, 399, 401, 416, 423, 438, 448, 459, 479, 492, 493, 553, 562], "q = (1/2, 0, 1/2)": [63, 63, 69, 69, 80, 80, 96, 96, 110, 110, 133, 133, 147, 147, 162, 162, 170, 170, 182, 182, 192, 192, 211, 211, 224, 224, 233, 233, 254, 254, 272, 272, 287, 287, 294, 294, 306, 306, 336, 336, 345, 345, 349, 349, 357, 357, 387, 387, 403, 403, 431, 431, 454, 454, 476, 476, 494, 494, 553, 553]}, "dispersion_cm-1": {"(ζ, 0, 0)": {"ζ = 0": [0, 0, 0, 72, 79, 91, 100, 113, 121, 123, 129, 134, 137, 148, 151, 153, 156, 181, 185, 189, 194, 194, 201, 222, 224, 233, 236, 239, 248, 253, 264, 269, 278, 282, 292, 295, 296, 302, 311, 333, 335, 336, 357, 365, 382, 385, 385, 394, 402, 406, 418, 419, 430, 434, 436, 444, 450, 477, 546, 577], "ζ = 1/4*": [51, 51, 59, 72, 82, 86, 103, 109, 118, 123, 124, 135, 136, 144, 148, 158, 159, 165, 183, 192, 196, 203, 212, 214, 221, 232, 235, 238, 250, 254, 260, 275, 280, 291, 291, 297, 308, 312, 316, 328, 341, 346, 350, 361, 367, 372, 375, 379, 395, 420, 421, 428, 448, 449, 460, 462, 480, 491, 542, 569], "ζ = 1/2": [48, 58, 68, 69, 83, 83, 105, 112, 113, 121, 125, 133, 140, 146, 157, 159, 168, 175, 180, 192, 193, 196, 213, 214, 224, 228, 229, 237, 246, 248, 269, 274, 284, 287, 294, 308, 318, 325, 326, 328, 341, 342, 345, 346, 349, 358, 370, 378, 412, 427, 448, 450, 459, 469, 474, 478, 496, 497, 540, 543]}, "(0, ζ, 0)": {"ζ = 0": [0, 0, 0, 72, 79, 91, 100, 113, 121, 123, 129, 134, 137, 148, 151, 153, 156, 181, 185, 189, 194, 194, 201, 222, 224, 233, 236, 239, 248, 253, 264, 269, 278, 282, 292, 295, 296, 302, 311, 333, 335, 336, 357, 365, 382, 385, 385, 394, 402, 406, 418, 419, 430, 434, 436, 444, 450, 477, 546, 577], "ζ = 1/4*": [40, 44, 63, 74, 84, 94, 98, 106, 114, 122, 128, 133, 139, 142, 147, 158, 166, 174, 181, 188, 191, 199, 215, 220, 224, 226, 237, 247, 248, 256, 265, 274, 278, 286, 290, 294, 303, 305, 318, 333, 339, 354, 360, 368, 371, 379, 389, 393, 393, 404, 408, 414, 431, 445, 446, 471, 477, 485, 543, 576], "ζ = 1/2": [60, 66, 66, 75, 85, 90, 97, 105, 109, 112, 130, 138, 139, 150, 156, 164, 170, 174, 177, 186, 192, 198, 206, 208, 229, 231, 239, 244, 250, 254, 263, 269, 284, 286, 288, 300, 302, 305, 340, 341, 346, 346, 353, 362, 376, 378, 391, 396, 399, 401, 416, 423, 438, 448, 459, 479, 492, 493, 553, 562]}, "(0, 0, ζ)": {"ζ = 0": [0, 0, 0, 72, 79, 91, 100, 113, 121, 123, 129, 134, 137, 148, 151, 153, 156, 181, 185, 189, 194, 194, 201, 222, 224, 233, 236, 239, 248, 253, 264, 269, 278, 282, 292, 295, 296, 302, 311, 333, 335, 336, 357, 365, 382, 385, 385, 394, 402, 406, 418, 419, 430, 434, 436, 444, 450, 477, 546, 577], "ζ = 1/4*": [28, 32, 58, 66, 74, 94, 108, 115, 117, 123, 127, 129, 139, 143, 149, 156, 164, 180, 186, 186, 190, 197, 200, 218, 221, 233, 237, 245, 247, 257, 267, 268, 279, 280, 290, 296, 301, 308, 310, 326, 337, 345, 359, 363, 375, 376, 390, 393, 399, 407, 420, 420, 434, 434, 445, 445, 455, 474, 546, 574], "ζ = 1/2": [51, 51, 59, 59, 93, 93, 107, 107, 120, 120, 130, 130, 136, 136, 156, 156, 175, 175, 184, 184, 189, 189, 209, 209, 223, 223, 244, 244, 253, 253, 270, 270, 279, 279, 290, 290, 310, 310, 317, 317, 347, 347, 358, 358, 380, 380, 384, 384, 405, 405, 420, 420, 438, 438, 444, 444, 467, 467, 558, 558]}}, "density_of_states": {"bin_width_cm-1": 40, "percent_of_modes": [0, 7, 9, 10, 10, 9, 9, 9, 10, 8, 7, 7, 3, 2, 2]}, "mean_frequency_cm-1": 268, "mean_frequency_by_element_cm-1": {"Ca": 191, "La": 124, "Bi": 132, "Fe": 234, "O": 334}, "debye_temperature_of_the_mean_frequency_K": 515, "widest_gap_cm-1": 40, "branch_groups": [{"branches": 58, "range_cm-1": [0, 498], "kinetic_energy_percent": {"O": 59, "Bi": 10, "Ca": 10, "Fe": 10, "La": 10}}, {"branches": 2, "range_cm-1": [538, 581], "kinetic_energy_percent": {"O": 98}}], "zero_point_energy_meV_per_atom": 49.9, "vibrational_free_energy_meV_per_atom": {"50 K": 50, "100 K": 48, "200 K": 35, "298 K": 15, "600 K": -89, "1000 K": -284}, "vibrational_entropy_J_per_K_mol_atoms": {"50 K": 1.9, "100 K": 6.6, "200 K": 16.4, "298 K": 24.3, "600 K": 40.3, "1000 K": 52.7}, "isochoric_heat_capacity_J_per_K_mol_atoms": {"50 K": 3.9, "100 K": 10.2, "200 K": 18.1, "298 K": 21.3, "600 K": 23.9, "1000 K": 24.6}, "isochoric_specific_heat_at_298_K_J_per_g_K": 0.394, "mean_on_site_force_constant_N_per_m": {"Ca": 99, "La": 166, "Bi": 291, "Fe": 202, "O": 118}, "rms_displacement_along_one_axis_at_298_K_Å": {"Ca": 0.094, "La": 0.081, "Bi": 0.067, "Fe": 0.068, "O": 0.096}, "rms_displacement_along_one_axis_at_0_K_Å": {"Ca": 0.051, "La": 0.035, "Bi": 0.028, "Fe": 0.039, "O": 0.062}, "rms_displacement_by_axis_at_298_K_Å": {"Ca": {"a": 0.09, "b": 0.085, "c": 0.099}, "La": {"a": 0.082, "b": 0.079, "c": 0.083}, "Bi": {"a": 0.068, "b": 0.066, "c": 0.069}, "Fe": {"a": 0.068, "b": 0.068, "c": 0.067}, "O": {"a": 0.093, "b": 0.094, "c": 0.097}}}, "ground_state": {"method": "r²SCAN+U", "program": "dft", "energy_above_hull_meV_per_atom": 85, "magnetic_order": "ferromagnetic"}, "notes_on_the_results": {"notes": ["The zone's boundary is listed only where a wave doubles the cell. The softest mode there has 42% of its kinetic energy on Bi, 37% on La and 16% on O.", "It's calculated as a metal, without LO–TO splitting, so if the real crystal has a gap, the top of each band of modes may be too low.", "The forces are those of its calculated ferromagnetic order at 0 K.", "The remaining notes are on the crystal's structure and ground state.", "The crystal comes out as a metal with its U, which suits insulators: a U favours moments, and an order of charges or orbitals that would open a gap can be missed."]}, "run_times": {"this_property": ["r²SCAN+U single point, 271 runs (spin-polarised): from 31 s (20 atoms, 192 k-points) to 6.1 min (40 atoms, 96 k-points) on 16 vCPUs, summing to 12 h.", "phonopy, phonon spectrum and thermal properties from given force constants (20 atoms): 2 s on 4 vCPUs (AMD EPYC).", "phonopy, phonon density of states from given force constants (20 atoms): 2 s on 4 vCPUs (AMD EPYC).", "phonopy, phonon dispersion from given force constants (20 atoms): 2 s on 4 vCPUs (AMD EPYC).", "Together these used 188 vCPU-hours."]}}